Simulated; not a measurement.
{"formula": "CaLa2Ni6", "space_group": "P6/mmm", "property": "Bader charges", "method": {"name": "r²SCAN, with Bader's analysis of the density", "program": "our DFT code", "known_error": "In our tests on over 100 crystals, our DFT code's and VASP's mean charges of an element differed by 0.01 e in the median, and by about 0.3 e at most, in perchlorates, where our DFT code's match a calculation with all the electrons."}, "notes": ["A Bader charge is not an oxidation state: in a salt it's usually smaller, and in an alloy it also counts how the atoms share the space.", "Our own script averages the atoms' charges, and gives any maximum of the density on a bond between two like atoms of a non-metal or metalloid to those atoms.", "Electrons between the atoms, as in an electride, count as an atom's unless the density has a maximum there."], "caution": "The crystal's structure or ground state is in some doubt; see the notes after the results.", "values": {"mean_charges_e": {"Ca": 1.37, "La": 1.44, "Ni": -0.71}, "mean_basin_volumes_Å3": {"Ca": 13.7, "La": 21.6, "Ni": 18.5}}, "structure": {"cell": {"a": 6.914, "c": 4.056}, "sites": [["Ca", "1a", 0, 0, 0], ["La", "2c", "1/3", "2/3", 0], ["Ni", "6k", 0.3331, 0, 0.5]], "relaxed_in": "r²SCAN", "starting_structure": "a calculated one from the Alexandria database"}, "ground_state": {"method": "r²SCAN", "program": "our DFT code", "energy_above_hull_meV_per_atom": 45, "magnetic_order": "antiferromagnetic", "kind_of_order_is_decided_in_this_method": false}, "notes_on_the_results": {"notes": ["The remaining notes are on the crystal's structure and ground state.", "The magnetic order is undecided, since the lowest states are too close to rank with confidence. DFT often gives a metal weak moments that the real one lacks, so this one's may not be real."]}, "run_times": {"this_property": ["Our DFT code, r²SCAN single point with Bader charges (18 atoms, 294 k-points, spin-polarised): 29 s on 16 vCPUs (AMD EPYC)."]}}